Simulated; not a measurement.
{"material": "amorphous Sb₅₃Se₄₇", "family": "infrared chalcogenide glasses", "design": {"base": "Sb", "second": "Se", "second_percent": 47, "third": null, "third_percent": 0, "fourth": null, "fourth_percent": 0}, "nominal_atomic_percent": {"Sb": 53.0, "Se": 47.0}, "method": "One cell of this glass, which learned potentials quenched from the melt and DFT then relaxed. One cell's values scatter about the glass's. The melts were cooled under a load, which was chosen to bring six trial glasses near their measured densities. So fast a quench leaves more disorder than a real glass has, and the composition may really crystallise or unmix. VASP then calculated the cells in r²SCAN+rVV10 at one k-point, without spin. A learned potential proposes how the ions follow a strain or a field, and directions in which it slides are pinned. That can leave one cell's modulus a fifth too high. The moduli are Voigt's averages, an upper bound. Neighbours are counted within 0.4 Å of the sum of their covalent radii but not across four-membered rings, and their means are over the atoms. The mean bond length averages each kind of bond's median. The formation energy is from the elements' crystals and molecules, with no correction. The electrons' responses are plain r²SCAN's. The spectrum is of independent electrons on a finer mesh, with the empty bands raised by HSE06's shift. Tauc's line is fitted where α is 100,000 to 400,000 per cm. The index is at 1550 nm, from that spectrum alone. The index leaves out the defects' absorption, below the Tauc gap or under 0.25 eV in r²SCAN. A nearly gapless cell's index can be a fifth from the others'.", "check_against_measurements": {"summary": "Against measurements on chalcogenide films and glasses, this method's mean error, and its root-mean-square error in a change, were: density 3% low and 4% (32 cases, and 1 with no value); Young's modulus 14% low and 20% (32 cases); index 7% high and 11% (18 cases); dielectric constant κ 4% high and 24% (8 cases, and 2 with no value); Tauc gap 22% low and 29% (27 cases). Over amorphous materials of all sorts, they were 1% high and 2% for 50 bond lengths, and 1% high and 13% for 53 coordination numbers. Between like materials the Tauc gap did no better than predicting no change. There were too few cases to judge dielectric constant κ. No formation energy or thermal conductivity was compared.", "properties": {"density": {"bar": "met", "least_change_taken_as_resolved": "10%"}, "Young's modulus": {"bar": "missed, with an error in a change of 20%, against a bar of 13% and 44% for predicting no change", "least_change_taken_as_resolved": "22%"}, "refractive index": {"bar": "missed, with an error in a change of 11%, against a bar of 3.5% and 22% for predicting no change", "least_change_taken_as_resolved": "13%"}, "mean bond length": {"bar": "missed, with an error in a change of 2.7% among films, against a bar of 2% and 22% for predicting no change", "least_change_taken_as_resolved": "4%"}, "mean coordination number": {"bar": "missed, with an error in a change of 13% (15% among films), against a bar of 10% and 69% for predicting no change", "least_change_taken_as_resolved": "17%"}}, "failed": {"Tauc gap, between like materials": "an error in a change of 29%, against a bar of 9% and 24% for predicting no change"}}, "atoms_in_the_cell": {"Sb": 52, "Se": 46}, "density_g_per_cm3": 5.427, "youngs_modulus_gpa": 20.999, "mean_coordination": 2.592, "mean_bond_length_angstrom": 2.715, "formation_energy_ev_per_atom": -0.107, "bulk_modulus_gpa": 20.065, "shear_modulus_gpa": 7.921, "failures": [], "structure_from_the_learned_potential": {"cubic_cell_side_angstrom": 14.249, "positions_angstrom": {"Sb": [[7.982, 9.02, 9.255], [4.245, 3.748, 1.421], [0.838, 0.408, 5.044], [1.414, 4.816, 8.477], [8.967, 0.963, 4.962], [13.238, 1.809, 8.313], [8.496, 4.404, 7.596], [12.198, 2.018, 0.043], [9.963, 7.84, 10.984], [5.921, 13.034, 9.401], [6.814, 11.771, 4.55], [3.909, 7.864, 6.2], [2.584, 12.591, 8.127], [13.659, 9.063, 10.584], [10.883, 8.1, 2.413], [7.96, 1.177, 0.71], [9.194, 5.814, 4.183], [6.964, 13.862, 6.615], [8.867, 10.486, 14.019], [8.367, 13.189, 11.029], [8.494, 4.533, 13.446], [1.724, 7.904, 0.595], [10.68, 12.928, 4.777], [1.332, 8.297, 8.465], [11.488, 4.135, 4.812], [1.592, 3.669, 11.905], [11.868, 8.98, 14.07], [4.694, 2.248, 8.706], [13.011, 12.825, 2.275], [4.843, 10.884, 12.985], [1.171, 11.309, 12.962], [14.164, 10.164, 1.007], [12.038, 4.319, 11.218], [10.497, 2.319, 2.749], [3.637, 5.223, 13.275], [5.273, 1.516, 12.003], [0.333, 3.593, 0.247], [7.237, 7.53, 1.994], [0.597, 10.7, 7.065], [4.921, 7.175, 10.346], [11.956, 12.62, 12.657], [4.845, 10.801, 7.833], [2.23, 1.664, 1.215], [4.002, 9.648, 2.691], [3.727, 5.162, 5.085], [11.419, 1.107, 11.613], [13.465, 6.488, 14.241], [4.906, 1.455, 5.928], [0.975, 4.683, 5.596], [11.118, 11.784, 8.448], [11.464, 9.194, 6.215], [0.347, 7.157, 4.197]], "Se": [[11.088, 4.493, 13.997], [8.538, 9.79, 2.484], [9.301, 7.689, 6.03], [8.51, 1.866, 12.506], [4.178, 12.867, 11.377], [1.07, 12.634, 3.428], [13.812, 6.243, 11.581], [7.252, 4.452, 5.312], [3.3, 13.588, 5.778], [2.161, 9.475, 5.102], [5.357, 8.572, 0.568], [12.296, 9.793, 3.817], [8.902, 7.125, 0.03], [2.144, 8.819, 12.435], [3.065, 11.933, 0.385], [2.679, 1.33, 12.269], [3.03, 5.829, 2.632], [10.289, 2.614, 6.812], [3.547, 9.475, 9.729], [9.246, 11.321, 6.276], [9.617, 5.226, 10.638], [7.951, 3.668, 1.733], [11.723, 8.071, 9.123], [6.677, 8.76, 11.517], [9.67, 10.938, 11.19], [5.378, 1.05, 0.345], [5.724, 8.649, 4.499], [1.569, 2.198, 7.946], [13.698, 11.576, 9.62], [6.905, 12.224, 13.86], [12.736, 5.882, 2.779], [13.32, 7.244, 6.496], [9.931, 14.049, 9.066], [12.746, 4.381, 8.605], [5.572, 4.202, 11.897], [12.713, 0.935, 3.512], [12.511, 13.112, 6.701], [6.555, 6.983, 8.352], [4.146, 4.774, 8.223], [4.791, 12.094, 2.919], [2.084, 2.27, 3.773], [7.315, 2.493, 8.901], [13.865, 0.971, 10.682], [8.189, 13.329, 2.998], [13.889, 13.805, 14.189], [10.233, 12.682, 0.364]]}}, "structure_relaxed_by_dft": {"cubic_cell_side_angstrom": 14.501, "positions_angstrom": {"Sb": [[8.228, 9.067, 9.668], [4.208, 3.867, 1.416], [0.964, 0.343, 5.091], [1.526, 4.913, 8.539], [9.112, 0.985, 5.064], [13.511, 1.884, 8.414], [8.733, 4.293, 7.693], [12.369, 2.51, 0.102], [10.343, 7.953, 11.313], [5.843, 13.21, 9.551], [6.999, 11.969, 4.769], [4.08, 7.836, 6.141], [2.579, 12.855, 8.201], [14.147, 9.326, 10.726], [10.901, 8.142, 2.244], [8.054, 1.143, 0.697], [9.342, 5.876, 4.304], [7.117, 14.212, 6.745], [8.909, 10.797, 14.208], [8.225, 13.44, 11.364], [8.673, 4.63, 13.734], [1.884, 7.992, 0.27], [10.814, 13.15, 5.088], [1.336, 8.467, 8.434], [11.789, 4.235, 4.696], [1.524, 3.695, 12.275], [12.216, 9.298, 14.345], [4.765, 2.344, 8.717], [13.263, 12.953, 2.371], [4.839, 11.086, 13.187], [1.145, 11.582, 13.419], [0.074, 10.174, 1.217], [12.277, 4.407, 11.375], [10.893, 2.236, 2.687], [3.686, 5.252, 13.434], [5.258, 1.56, 12.193], [0.429, 3.826, 0.515], [7.212, 7.545, 2.002], [0.566, 10.985, 7.228], [5.03, 7.304, 10.378], [12.107, 12.866, 12.925], [4.824, 11.059, 7.85], [2.235, 1.668, 1.238], [4.096, 9.907, 2.765], [3.754, 5.192, 4.958], [11.501, 1.049, 11.752], [13.741, 6.793, 14.304], [5.008, 1.465, 5.93], [0.998, 4.854, 5.662], [11.345, 12.215, 8.751], [11.593, 9.24, 6.252], [0.218, 7.301, 4.304]], "Se": [[11.264, 4.866, 14.25], [8.674, 9.677, 2.553], [9.446, 7.738, 6.155], [8.714, 1.806, 12.815], [4.09, 12.981, 11.501], [1.12, 12.811, 3.46], [13.991, 6.407, 11.736], [7.397, 4.526, 5.462], [3.446, 13.824, 5.85], [2.271, 9.439, 5.217], [5.419, 8.803, 0.628], [12.25, 9.801, 3.825], [8.901, 7.227, 14.453], [2.357, 9.222, 12.542], [3.179, 12.225, 0.42], [2.67, 1.363, 12.516], [2.915, 5.914, 2.572], [10.424, 2.459, 6.888], [3.617, 9.552, 9.632], [9.441, 11.734, 6.899], [9.943, 5.427, 10.736], [8.292, 3.638, 1.708], [11.925, 8.665, 9.394], [6.687, 8.796, 11.756], [9.65, 11.248, 11.526], [5.452, 1.212, 0.274], [5.84, 8.759, 4.428], [1.609, 2.288, 8.079], [14.331, 11.765, 9.772], [6.963, 12.53, 14.042], [12.947, 5.833, 2.888], [13.451, 7.378, 6.597], [10.049, 14.449, 9.591], [12.978, 4.454, 8.793], [5.558, 4.161, 12.013], [12.949, 0.761, 3.671], [12.786, 13.494, 7.062], [6.847, 7.054, 8.594], [4.241, 4.865, 8.172], [5.065, 12.308, 3.053], [2.116, 2.245, 3.799], [7.342, 2.589, 9.118], [13.956, 0.913, 10.77], [8.666, 13.146, 3.188], [14.055, 13.932, 14.495], [10.456, 12.85, 0.424]]}}, "run_times": ["melt and quench on a learned NEP in LAMMPS, and an anneal on PET-MAD-S 1.6, 6 runs (98 to 102 atoms): 829 to 1,030 s each on 4 vCPUs (AMD EPYC).", "r²SCAN+rVV10 relaxation in VASP, 6 runs (98 to 102 atoms): 392 to 1,081 s each on 16 vCPUs (AMD EPYC, Intel Xeon).", "r²SCAN response to a field in VASP, with no result, 3 runs: 67 to 14,324 s each on 16 vCPUs (AMD EPYC, Intel Xeon).", "r²SCAN+rVV10 elastic constants in VASP, 6 runs (98 to 102 atoms): 808 to 1,235 s each on 16 vCPUs (AMD EPYC, Intel Xeon).", "HSE06 levels in VASP, 4 runs (98 to 102 atoms): 156 to 224 s each on 16 vCPUs (AMD EPYC, Intel Xeon).", "r²SCAN optical spectrum in VASP, 4 runs (98 to 102 atoms): 381 to 644 s each on 16 vCPUs (AMD EPYC, Intel Xeon).", "r²SCAN response to a field in VASP (98 atoms): 3,258 s on 16 vCPUs (AMD EPYC).", "r²SCAN+rVV10 force constants in VASP (98 atoms): 412 s on 16 vCPUs (AMD EPYC)."]}